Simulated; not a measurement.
{"formula": "CaTaNi10", "space_group": "Pmmm", "property": "plasma frequency and Fermi velocity", "method": {"name": "r²SCAN", "program": "The DFT code and BoltzTraP2 26.3.1", "known_error": "In our tests on 28 metals, its plasma frequencies missed the measured ones by 13% in the median and were mostly too high, most of all in the magnets Fe and FeSn, at 1.7 and 2.6 times the measured."}, "notes": ["BoltzTraP2 interpolated the bands from 1573 irreducible k-points. The sums over the Fermi surface are at 300 K, without spin–orbit coupling. The plasma frequency is Drude's, unscreened. All electrons are taken to have one mean free path λ, which isn't calculated. Correlations that make electrons heavier are left out.", "These are the figures of the magnetic order that is given, and can change much with that order.", "The remaining notes are on the crystal's structure and ground state.", "r²SCAN can give a metal moments that are too large, or that the real one lacks, and can choose the wrong order."], "values": {"plasma_frequency_eV": 3.51, "rms_fermi_velocity_1e5_m_per_s": 2.81, "resistivity_times_mean_free_path_1e-16_ohm_m2": 12.8, "lowest_plasma_frequency_eV": 2.82, "highest_plasma_frequency_eV": 4.08, "resistivity_times_mean_free_path_along_best_axis_1e-16_ohm_m2": 9.56, "resistivity_times_mean_free_path_along_worst_axis_1e-16_ohm_m2": 18.4, "spin_polarisation_of_current_percent": 5}, "structure": {"cell": {"a": 3.91, "b": 4.726, "c": 8.2}, "sites": [["Ca", "1a", 0, 0, 0], ["Ta", "1g", 0, 0.5, 0.5], ["Ni", "1d", 0.5, 0, 0.5], ["Ni", "1f", 0.5, 0.5, 0], ["Ni", "2q", 0, 0, 0.3443], ["Ni", "2r", 0, 0.5, 0.184], ["Ni", "4v", 0.5, 0.2581, 0.2633]], "relaxed_in": "r²SCAN", "starting_structure": "a calculated one from the Alexandria database"}, "ground_state": {"method": "r²SCAN", "program": "dft", "energy_above_hull_meV_per_atom": 103, "magnetic_order": "ferromagnetic"}, "notes_on_the_results": {"notes": ["The plasma frequency is 4.08 eV along a, 3.52 along b and 2.82 along c, with a root mean square of 3.51.", "The resistivity times λ is 9.56 × 10⁻¹⁶ Ω m² along a, 13.1 along b and 18.4 along c, with a harmonic mean of 12.8.", "The mean plasma frequency is 2.54 eV for the majority spin and 2.43 eV for the minority spin, which add in squares. In these sums the two spins have 0.20 and 0.55 states per eV and atom, with root-mean-square velocities of 3.91 and 2.27 × 10⁵ m/s. With one relaxation time, the current's spin polarisation is 5%, in favour of the majority spin."]}, "run_times": {"this_property": ["r²SCAN single point with band energies, 12 runs (12 atoms, 576 k-points, spin-polarised): from 15 s (bands at 92 k-points) to 59 s (bands at 320 k-points) on 16 vCPUs, summing to 6.1 min.", "BoltzTraP2, band interpolation and Boltzmann transport, 4 runs (12 atoms, 24 bands): from 5 s (92 irreducible k-points) to 17 s (1,573 irreducible k-points) on 4 vCPUs (AMD EPYC), summing to 36 s.", "Together these used 1.7 vCPU-hours."]}}